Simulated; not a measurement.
{"formula": "TlLuSe2", "space_group": "R-3m", "property": "refractive index and optical absorption", "method": {"name": "r²SCAN+rVV10 by independent particles, moved to HSE06's gap, without excitons, local fields, phonons or spin–orbit coupling", "program": "dft", "known_error": "In our tests on 54 crystals with direct gaps over 1.2 eV, it missed the refractive index measured below the gap by 3% on average, while Abbe numbers were about a quarter too high, and absorption near the edge was often only half the measured."}, "notes": ["The onsets share the error of HSE06's gap. In our tests on 56 compounds of Tl, Pb or Bi, HSE06 without spin–orbit coupling missed the measured gap by 0.5 eV on average, and was usually too wide.", "Coordinates of k are in the reciprocal axes of the conventional cell.", "The remaining notes are on the crystal's structure and ground state.", "The gap in r²SCAN+rVV10 is typically 20 to 30% too narrow, by our tests.", "With spin–orbit coupling a gap in r²SCAN+rVV10 is usually too narrow, so it needn't be nearer the real one than the gap without."], "caution": "Some of these results are doubtful; see the notes after them.", "values": {"refractive_index_at_long_wavelengths": 2.77, "electronic_permittivity": 7.7, "refractive_index_at_589_nm": 3.03, "refractive_index_at_589_nm_by_polarisation": {"across c": 2.98, "along c": 3.14}, "birefringence_at_long_wavelengths": 0.126, "birefringence_at_589_nm": 0.165, "abbe_number": null, "onset_of_direct_absorption_at_1_per_μm_eV": 2.99, "onset_above_band_gap_eV": 1.53, "onset_of_direct_absorption_at_10_per_μm_eV": 3.43, "direct_absorption_at_589_nm_per_μm": 0, "efficiency_of_an_ideal_solar_cell_0.5_μm_thick_by_direct_absorption_percent": 2.8}, "structure": {"cell": {"a": 4.051, "c": 23.132}, "sites": [["Tl", "3a", 0, 0, 0], ["Lu", "3b", 0, 0, 0.5], ["Se", "6c", 0, 0, 0.234]], "relaxed_in": "r²SCAN+rVV10", "starting_structure": "a calculated one from the Materials Project"}, "ground_state": {"method": "r²SCAN+rVV10", "program": "dft", "energy_above_hull_meV_per_atom": 0, "magnetic_order": "none"}, "notes_on_the_results": {"notes": ["Every transition is moved up by 0.21 eV, which makes the least direct gap 2.51 eV, as in HSE06. The band gap in HSE06 is 1.46 eV, and without phonons nothing is absorbed between the two.", "The transition across r²SCAN+rVV10's least direct gap, at the zone-boundary point k = (0, 0, 1.5), is allowed: its Kane energy 2|p|²/m is 1.57 eV, as a mean over polarisations (0.00 across c and 4.7 along c).", "Direct absorption that is under 1 per μm, but can still matter in a thick piece, begins at the least direct gap of 2.51 eV.", "The polarisations' onsets lie close together: their spread, from where one reaches 1 per μm to where all do, is 0.05 eV.", "Up to 10 eV, the mean ε₂, smoothed, has peaks of 18 at 4.5 eV and 3.9 at 8.8 eV.", "The mean index rises by 0.2420 from 656 to 486 nm, for an Abbe number of 8.4, which doesn't count, since the crystal absorbs at or near those wavelengths.", "Sunlight (AM1.5G) offers 30.5 mA/cm² above the band gap of 1.46 eV, of which a film 500 nm thick on a mirror, with no reflection at its front, absorbs 2.8 by direct transitions. With only the radiative loss of a perfect absorber with that gap, a film's efficiency would be 2.8%. With so indirect a gap a real film also absorbs with a phonon's help, as silicon does, and could be far more efficient.", "Spin–orbit coupling, which is left out, narrows the least direct gap by 0.16 eV, and may move the onsets by as much."]}, "run_times": {"this_property": ["HSE06 single point with band energies (4 atoms, 196 k-points, bands at 3 k-points): 18 s on 16 vCPUs (AMD EPYC).", "r²SCAN+rVV10 single point with independent-particle optics, 2 runs (4 atoms, 196 k-points): 12 s (1 k-point for the optics, 14 empty bands) and 3.3 min (26 empty bands) on 4 vCPUs (AMD EPYC).", "Together these used 19 vCPU-minutes."]}}